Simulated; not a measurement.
{"formula": "LaS2", "space_group": "Pnma", "property": "point defect", "of": {"defect": "O on S's site", "site": ["S", "8d", 0.1255, 0.5672, 0.2378]}, "method": {"name": "HSE06 supercell at one k-point, with the atoms held where r²SCAN left them after a search in PBEsol, and corrected for its size", "program": "VASP 6.6.1, with our DFT code for the band gap and the permittivities, and pydefect 0.10.1 for the correction", "known_error": "This sort of defect wasn't checked systematically, but donors' levels deeper than 0.1 eV were 0.3 eV from measured ones on average, and anion vacancies' 0.5 eV; it binds localised holes less deeply than our study in r²SCAN, by up to 2 eV in the widest gaps."}, "notes": ["An electron that might trap itself beside it wasn't sought. Only the nearest neighbours are listed, so longer bonds may be left out."], "caution": "Some of these results are doubtful; see the notes after them.", "structure": {"cell": {"a": 8.185, "b": 16.42, "c": 4.165}, "sites": [["La", "8d", 0.1301, 0.1116, 0.2161], ["S", "4c", 0.0995, 0.25, 0.6591], ["S", "4c", 0.3939, 0.25, 0.1432], ["S", "8d", 0.1255, 0.5672, 0.2378]], "relaxed_in": "r²SCAN", "starting_structure": "a calculated one from the Materials Project"}, "values": {"host_band_gap_eV": 1.3, "stable_charges": null, "transition_levels": [{"charges": "+1/0", "above_valence_band_eV": null, "below_conduction_band_eV": null}]}, "ground_state": {"method": "r²SCAN", "program": "our DFT code", "energy_above_hull_meV_per_atom": 0, "magnetic_order": "none"}, "notes_on_the_results": {"notes": ["Charges from +2 to −2 were calculated, in a supercell of 96 atoms whose images lie 11.7 Å apart. There, at one mean-value k-point, away from Γ, VASP relaxed 18 defect structures with PBEsol, and then, with r²SCAN, the best at each charge that the defect held. A relaxation stops, often at its first step in the second functional, once it is predicted to gain under 4 meV more in the first or 8 meV in the second, and that gain is counted. One that runs out of steps may have up to 50 meV left. The size correction (after Kumagai and Oba) uses a static permittivity of 16.3 to 19.6 by axis. Of three sites it is on the one that is lowest at a charge of 0, by 0.02 and 0.16 eV in PBEsol. Its other charges were started only there, and on another site its levels may differ.", "VASP then ran HSE06 on two of the defect's structures and on the perfect cell, with the atoms held. Those are the states that were stable in r²SCAN or might become so, and the hybrid hasn't tested any other charge. The valence-band top is the perfect cell's highest level, moved by r²SCAN's step from its k-point to the true top, and the gap of 1.3 eV is HSE06's by our DFT code.", "A carrier is widely spread in the hybrid. In so small a cell its exchange with itself and the size correction then make its level too deep, so that isn't settled.", "As the Fermi level rises through the gap, the defect's charge seems to go from +1 to 0. (+1/0) isn't settled, and came out 0.01 eV above the valence-band top and 1.29 eV below the conduction-band bottom. No negative state was found to be stable in the gap.", "Counting from the valence-band top, the study from r²SCAN's energies, in the same gap, has (+1/0) at 0.10 eV. That study's energy at a charge of +1 isn't plain r²SCAN's, whose self-interaction tends to spread a carrier. The trapped hole's energy is taken from its orbital, as calculated in the same structure without that carrier.", "At a charge of 0, it has 3 La at 2.37 to 2.43 Å, where S had 5 La at 2.91 to 3.18 Å and 2 S at 3.45 to 3.55 Å (of which 2 La are now 3.52 to 3.93 Å away and 2 S are now 3.80 to 3.89 Å away), and lies 0.7 Å off the site. At a charge of +1, with one unpaired electron and 67% of the atoms' spin on three S, it has 3 La at 2.34 to 2.45 Å, where S had 5 La at 2.91 to 3.18 Å and 2 S at 3.45 to 3.55 Å (of which 2 La are now 3.48 to 3.94 Å away and 2 S are now 3.78 to 3.85 Å away), and lies 0.7 Å off the site.", "At a charge of +1 a carrier has a wide orbital, which in so small a cell gains up to 0.06 eV too much by exchange with itself, so it may be bound that much less.", "Much of the conduction-band bottom lies on La, whose 4f levels r²SCAN misplaces, so the defect's levels are less sure than usual.", "The remaining notes are on the crystal's structure and ground state.", "The crystal's relaxation began in space group Pna2_1 with 24 atoms in the primitive cell, and ended within 0.03 Å of the higher symmetry of space group Pnma.", "At its size, the gap in r²SCAN is typically 20 to 40% too narrow, by our tests, and can be under half the real one."]}, "run_times": {"this_property": ["Our DFT code, r²SCAN single point (24 atoms, 16 k-points): 20 s on 4 vCPUs (AMD EPYC).", "Our DFT code, HSE06 single point with band energies (24 atoms, 30 k-points, bands at 1 k-point): 3.4 min on 32 vCPUs (AMD EPYC).", "Our DFT code, r²SCAN single point with band energies (24 atoms, 32 k-points, bands at 4 k-points): 36 s on 4 vCPUs (AMD EPYC).", "Our DFT code, r²SCAN DFPT Γ-point phonons, permittivity and Born charges with their ground state (24 atoms, 40 k-points, further k-points of its own for the field's response): 2.6 min on 16 vCPUs (AMD EPYC).", "pydefect, finite-size charge corrections, 26 runs: 2 to 7 s each on 4 vCPUs (AMD EPYC), summing to 88 s.", "Its runs, timed or not, include those on the perfect crystal, and the semilocal search for the defect's structures."]}}